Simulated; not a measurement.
{"formula": "PdAs2F8", "space_group": "C2/m", "property": "refractive index and optical absorption", "method": {"name": "r²SCAN+rVV10 by independent particles, moved to HSE06's gap, without excitons, local fields, phonons or spin–orbit coupling", "program": "dft", "known_error": "In our tests on 54 crystals with direct gaps over 1.2 eV, it missed the refractive index measured below the gap by 3% on average, while Abbe numbers were about a quarter too high, and absorption near the edge was often only half the measured."}, "notes": ["If this gap lies between the filled and the empty d levels of Pd, excitations within that shell can absorb light far below it.", "The onsets share the error of HSE06's gap. We have no test on such crystals, and in our tests on nine compounds of Pd, Pt or Ir without moments, none an oxide, fluoride or chloride, HSE06 missed the measured gap by 0.3 eV on average, either way.", "Coordinates of k are in the reciprocal axes of the conventional cell."], "caution": "Some of these results are doubtful; see the notes after them.", "structure": {"cell": {"a": 11.231, "b": 6.665, "c": 5.179, "beta": 120.99}, "sites": [["Pd", "2a", 0, 0, 0], ["As", "4i", 0.3305, 0, 0.9339], ["F", "4i", 0.1642, 0, 0.6233], ["F", "4i", 0.4036, 0, 0.7044], ["F", "8j", 0.1516, 0.1974, 0.0901]], "relaxed_in": "r²SCAN+rVV10", "starting_structure": "a calculated one from the Alexandria database"}, "values": {"refractive_index_at_long_wavelengths": 1.65, "electronic_permittivity": 2.71, "refractive_index_at_589_nm": 1.68, "refractive_index_at_589_nm_by_polarisation": {"at 16° from c": 1.53, "at 15° from a": 1.69, "along b": 1.79}, "birefringence_at_long_wavelengths": 0.228, "birefringence_at_589_nm": 0.262, "abbe_number": 27, "onset_of_direct_absorption_at_1_per_μm_eV": 3.53, "onset_above_band_gap_eV": 0.75, "onset_of_direct_absorption_at_10_per_μm_eV": 4.72, "direct_absorption_at_589_nm_per_μm": 0, "efficiency_of_an_ideal_solar_cell_0.5_μm_thick_by_direct_absorption_percent": 1.7}, "ground_state": {"method": "r²SCAN+rVV10", "program": "dft", "energy_above_hull_meV_per_atom": 132, "magnetic_order": "none"}, "notes_on_the_results": {"notes": ["Every transition is moved up by 1.82 eV, which makes the least direct gap 2.77 eV, as in HSE06. That is also its band gap.", "The transition across r²SCAN+rVV10's least direct gap, at the zone-boundary point k = (0, 0, 0.5), is forbidden or nearly so: its Kane energy 2|p|²/m is under 0.01 eV. No transition at that point up to 3.0 eV higher has a mean Kane energy of 1 eV.", "Direct absorption that is under 1 per μm, but can still matter in a thick piece, begins at the least direct gap of 2.77 eV.", "Some polarisation reaches 1 per μm at 3.49 eV, but from 5.78 to 6.10 eV none does, and only at 6.51 eV do they all. The first polarisation lies along b and the last at 47° from c, 90° apart. In between, the strongest absorption falls back to 0.00 per μm, at 5.91 eV.", "Up to 10 eV, the mean ε₂, smoothed by 0.1 eV, has 5 peaks, of which the lowest in energy and the most prominent are 0.33 at 3.8 eV, 1.5 at 5.2 eV, 2.5 at 7.2 eV and 3.4 at 8.6 eV.", "Sunlight (AM1.5G) offers 3.3 mA/cm² above the band gap of 2.77 eV, of which a film 500 nm thick on a mirror, with no reflection at its front, absorbs 0.8. With only the radiative loss of a perfect absorber with that gap, a film's efficiency would be 1.7%. That is as uncertain as the absorption near the edge.", "The shift exceeds the gap that it corrects, so the strength of the absorption near the edge is uncertain. Local fields would lower the index and the absorption most for light polarised perpendicular to its chains.", "A weaker band lies below the main absorption, and the onset at 1 per μm may be either's.", "The remaining notes are on the crystal's structure and ground state.", "The crystal's relaxation moved far from the starting structure.", "In our tests on compounds of Rh, Ir, Pd, Pt or Au with oxygen or a halogen, so narrow a gap in r²SCAN+rVV10 was typically 45 to 65% narrower than HSE06's, which may itself be too wide."]}, "run_times": {"this_property": ["HSE06 single point with band energies (11 atoms, 100 k-points, bands at 4 k-points): 20 s on 16 vCPUs (AMD EPYC).", "r²SCAN+rVV10 single point with independent-particle optics (11 atoms, 224 k-points, 112-point k-mesh for the optics, 93 bands, k·p interpolation between the k-points): 23 s on 16 vCPUs (AMD EPYC).", "r²SCAN+rVV10 single point with independent-particle optics (11 atoms, 224 k-points, 1 k-point for the optics, 20 empty bands): 15 s on 16 vCPUs (AMD EPYC).", "Together these used 15 vCPU-minutes."]}}